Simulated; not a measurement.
{"formula": "VNi2Ru", "space_group": "P4/mmm", "property": "optical response and colour of a metal", "method": {"name": "r²SCAN", "program": "dft", "known_error": "In our tests on 21 metals, its reflectance near 633 nm missed the measured one by 4 percentage points in the median, but by 19 to 28 in copper, TiN and AuAl₂, and in an earlier test by 38 in VN."}, "notes": ["The spectrum is that of independent particles, without local fields or spin–orbit coupling. The free electrons' damping isn't calculated, but taken as 0.1 eV. The transitions between bands are smeared by 0.1 eV, and their lifetimes, which would smooth peaks and dips, are left out.", "A reflectance is a flat surface's at normal incidence, and the colour is that of its mirror reflection in daylight. They and ε are means over polarisations. The film is free-standing and has that mean ε, and the sunlight is AM1.5G. The sphere is far smaller than the wavelength, and a value for a range is a mean over photon energy. The dip is the lowest clear local minimum from 390 to 750 nm, and its place is only rough.", "These are the figures of the magnetic order that is given, and can change much with that order. The plasma energy and colour can be far off if the moments are false.", "The lowest plasmon is taken as the first energy at which ε₁ rises through zero with an ε₂ under 2, or under 5 if that zero is sharp. The strongest peak of energy loss can lie far higher. Over 8 eV ε₁ often grazes zero, so the plasmon can be many eV wide, and another zero could have counted. Its energy hasn't been tested against measurement."], "caution": "The crystal's structure or ground state is in some doubt; see the notes after the results.", "structure": {"cell": {"a": 3.521, "c": 3.797}, "sites": [["V", "1a", 0, 0, 0], ["Ni", "2e", 0, 0.5, 0.5], ["Ru", "1c", 0.5, 0.5, 0]], "relaxed_in": "r²SCAN", "starting_structure": "a calculated one from the Alexandria database"}, "values": {"unscreened_plasma_energy_of_free_electrons_eV": 3.99, "least_unscreened_plasma_energy_over_polarisations_eV": 3.4, "polarisation_of_plasmon_and_onset": "along c", "lowest_plasmon_eV": 9.27, "interband_onset_eV": null, "reflectance_percent": {"450 nm": 67, "550 nm": 69, "633 nm": 69, "650 nm": 69}, "permittivity_at_633_nm": {"ε1": -8.0, "ε2": 47}, "dip_in_reflectance": {"wavelength_nm": 480, "reflectance_percent": 66}, "interband_ε2": {"0.5 eV": 59, "0.75 eV": 86, "1 eV": 71, "1.25 eV": 68, "1.5 eV": 63, "2 eV": 46, "3 eV": 28, "5 eV": 6.6}, "plasmonic_quality_−ε1/ε2_at_633_nm": 0.17, "colour_CIELAB": {"L*": 86, "a*": 0, "b*": 2, "C*": 2}, "sunlight_absorbed_by_an_opaque_piece_percent": 31, "daylight_through_a_10_nm_film_percent": 9, "width_of_hyperbolic_range_eV": 0.0, "absorption_of_a_small_sphere_in_water_um2_per_um3": {"400 to 700 nm": 7.3, "700 to 1350 nm": 2.2}, "mean_interband_ε2_from_800_to_2500_nm": 72}, "ground_state": {"method": "r²SCAN", "program": "dft", "energy_above_hull_meV_per_atom": 4, "magnetic_order": "ferrimagnetic"}, "notes_on_the_results": {"notes": ["The free electrons' plasma energy is 3.99 eV (3.4 across c and 5.0 along c). The plasmon is given for light polarised along c, where the crystal conducts best. That polarisation's ε₁ first rises through zero at 0.76 eV, but with an ε₂ of 45 that is too damped to count as a plasmon. The lowest zero that is sharp, or has little loss, is the plasmon at 9.27 eV.", "Up to 8 eV, the mean ε₂ of the transitions between bands has a local peak of 88 at 0.7 eV. For light polarised along c, the ε₂ of the transitions between bands is already over 1 at 0.3 eV, the lowest energy that is looked at, so no onset is given. A clear window, in which it stays under 1 just above the plasmon, is looked for only where the plasmon lies under 5 eV.", "At 633 nm, depending on the polarisation, it reflects 70% across c and 67% along c, a contrast of 4 points by the unrounded values.", "The absorption of a small sphere of it in water has no strong, clear peak between 0.5 and 5 eV, but rises to 60 μm² per μm³ by 5 eV. The sphere's plasmon needs ε₁ near −3.5 and a small ε₂.", "From 0.3 eV, the lowest energy that is looked at, to 0.76 eV, ε₁ is negative for one polarisation and positive for another, and that is the widest of several such stretches. But to count as hyperbolic it has to be larger in size than ε₂ in both, and no such range is 0.05 eV wide. Within that stretch it comes nearest at 0.45 eV, where ε is 62 + 72i across c and −60 + 70i along c.", "The remaining notes are on the crystal's structure and ground state.", "DFT often gives a metal weak moments that the real one lacks, so this one's may not be real."]}, "run_times": {"this_property": ["r²SCAN single point with independent-particle optics (4 atoms, 4,400 k-points, 1,100-point k-mesh for the optics, 70 bands, k·p interpolation between the k-points, spin-polarised): 89 s on 4 vCPUs (AMD EPYC)."]}}